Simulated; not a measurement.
{"formula": "AuScSnS3", "space_group": "Cmcm", "property": "electric field gradients and quadrupole couplings", "method": {"name": "r²SCAN", "program": "dft", "known_error": "These runs use's own PAW data, which differ from the ground state's."}, "notes": ["The gradients are for atoms at rest. Vzz is the tensor's principal value of largest size. A coupling is the size of eQVzz/h, for the isotope's tabulated quadrupole moment Q (Stone, IAEA, INDC(NDS)-0833, 2021). A site's number counts its element's sites in the structure's order.", "Spin–orbit coupling is left out, which can move the gradients at and beside Au and Sn. In our tests it moved some heavy elements' by next to nothing, and Bi's in Bi₂Se₃ by over half."], "structure": {"cell": {"a": 3.824, "b": 14.033, "c": 10.025}, "sites": [["Au", "4c", 0, 0.3421, 0.25], ["Sc", "4a", 0, 0, 0], ["Sn", "4c", 0, 0.6839, 0.25], ["S", "4c", 0, 0.0511, 0.25], ["S", "8f", 0, 0.3751, 0.0216]], "relaxed_in": "r²SCAN", "starting_structure": "a calculated one from the Open Quantum Materials Database"}, "values": {"sites": {"Au": {"Vzz_1e21_V_per_m2": -41.9, "asymmetry": 0.03, "Vzz_axis": "along c (towards a neighbouring S)", "isotope": "197Au", "quadrupole_coupling_size_MHz": 555, "highest_NQR_line_MHz": 277}, "Sc": {"Vzz_1e21_V_per_m2": 2.27, "asymmetry": 0.08, "isotope": "45Sc", "quadrupole_coupling_size_MHz": 12.1, "highest_NQR_line_MHz": 2.59}, "Sn": {"Vzz_1e21_V_per_m2": 12.9, "asymmetry": 0.71}, "S1": {"Vzz_1e21_V_per_m2": -5.21, "asymmetry": 0.19, "isotope": "33S", "quadrupole_coupling_size_MHz": 8.75, "highest_NQR_line_MHz": 4.4}, "S2": {"Vzz_1e21_V_per_m2": 10.1, "asymmetry": 0.27, "isotope": "33S", "quadrupole_coupling_size_MHz": 17.0, "highest_NQR_line_MHz": 8.61}}}, "ground_state": {"method": "r²SCAN", "program": "dft", "energy_above_hull_meV_per_atom": 39, "magnetic_order": "none"}, "notes_on_the_results": {"notes": ["By Löwdin's projections in the DFT code, Au's d orbitals hold 9.62 electrons, and dxy + dx²−y² − (dxz + dyz)/2 − dz² is +0.18, with z along the axis of Vzz. These counts move charge from anions to cations, so they compare only between sites with like neighbours, and to about 0.03 electron. A positive imbalance makes Vzz more positive, but uneven p orbitals, which aren't counted, often outweigh it.", "The gradient at Au is less sure than the known error says. Those of linear gold(I) were 11 to 38% too small, and those of square-planar gold(III) up to 1.9 mm/s off, most of all where the measured one is near zero.", "The remaining notes are on the crystal's structure and ground state.", "The crystal's relaxation began in space group Pnma with 24 atoms in the primitive cell, and ended within 0.03 Å of the higher symmetry of space group Cmcm.", "At its size, the gap in r²SCAN is typically 20 to 40% too narrow, by our tests, and can be under half the real one."]}, "run_times": {"this_property": ["r²SCAN single point with electric field gradients (12 atoms, 144 k-points): 25 s on 4 vCPUs (Intel Xeon).", "r²SCAN single point (12 atoms, 144 k-points): 35 s on 4 vCPUs (Intel Xeon).", "Together these used 4.0 vCPU-minutes."]}}